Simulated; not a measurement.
{"formula": "YbAl2As2O7", "space_group": "R32", "property": "effective masses", "method": {"name": "r²SCAN without spin–orbit coupling or phonons, as the bare bands' conductivity masses, averaged over each edge's carriers at 300 K", "program": "The DFT code and BoltzTraP2 26.3.1"}, "notes": ["A carrier's mass is the harmonic mean over directions.", "The distance to the next band is the least at one k-point, among the states within 0.1 eV of the edge.", "Spin–orbit coupling on its heavy atoms can change the masses markedly.", "Values are capped at 50 mₑ. A heavier mass is only rough, and the interpolation's noise can make it far too light.", "r²SCAN puts ytterbium's filled 4f states too high, so the holes here may be theirs where a real crystal's aren't.", "Coordinates of k are in the reciprocal axes of the conventional cell.", "The remaining notes are on the crystal's structure and ground state.", "r²SCAN binds trivalent Yb too weakly, by about 0.6 eV for each Yb atom beyond its usual error, and divalent YbCl₂ by 0.4, in our tests against measurement.", "r²SCAN puts ytterbium's filled 4f states too high, so the real gap may be much wider than r²SCAN's.", "The ground state's two gaps alone don't show whether spin–orbit coupling has inverted the bands.", "With spin–orbit coupling a gap in r²SCAN is usually too narrow, unless the bands are inverted, so it needn't be nearer the real one than the gap without."], "caution": "Some of these results are doubtful; see the notes after them.", "structure": {"cell": {"a": 5.115, "c": 22.937}, "sites": [["Yb", "3a", 0, 0, 0], ["Al", "6c", 0, 0, 0.4261], ["As", "6c", 0, 0, 0.2289], ["O", "3b", 0, 0, 0.5], ["O", "18f", 0.0135, 0.3861, 0.9353]], "relaxed_in": "r²SCAN", "starting_structure": "a calculated one from the Open Quantum Materials Database"}, "values": {"electron_mass_mₑ": 1.5, "electron_masses_by_direction_mₑ": {"in the ab plane": 1.0, "along c": 26}, "electron_density_of_states_mass_mₑ": 5.0, "effective_density_of_conduction_states_at_300_K_per_cm3": 2.8e+20, "conduction_bottom_at": "near k = (0.31, 0.36, 0.47)", "distance_to_the_next_conduction_band_eV": 0.81, "hole_mass_mₑ": "over 50", "hole_masses_by_direction_mₑ": {"in the ab plane": "over 50", "along c": "over 50"}, "hole_density_of_states_mass_mₑ": "over 50", "valence_top_at": "Γ", "distance_to_the_next_valence_band_eV": 0.01}, "ground_state": {"method": "r²SCAN", "program": "dft", "energy_above_hull_meV_per_atom": 110, "magnetic_order": "none"}, "notes_on_the_results": {"notes": ["Holes, whose edge lies at Γ: 880 mₑ in the ab plane and 2100 along c, with a harmonic mean of 1100. Their density-of-states mass, with all bands and valleys, is 86 mₑ. At the edge's own wavevector, the next band lies 0.02 eV lower. Among the states within 0.1 eV of the edge, that vertical distance falls to about 0.01 eV.", "The gap of these bands, 0.35 eV, is well under HSE06's, 2.27, so their edges may be other states than the real ones, or have other shapes."], "on_the_method": {"known_error": "We have no test on bands as narrow as its holes', whose masses depend strongly on the functional, and whose real carriers often hop as small polarons."}}, "run_times": {"this_property": ["r²SCAN single point with band energies, 2 runs (12 atoms, 196 k-points): 18 s (bands at 1 k-point) and 26 s (bands at 40 k-points) on 4 vCPUs (Intel Xeon).", "r²SCAN single point with band energies, 4 runs (12 atoms, 196 k-points): from 12 s (bands at 143 k-points) to 36 s (bands at 320 k-points) on 16 vCPUs (Intel Xeon), summing to 90 s.", "BoltzTraP2, band interpolation and Boltzmann transport (12 atoms, 8 bands, 284 irreducible k-points): 10 s on 4 vCPUs (Intel Xeon).", "Together these used 28 vCPU-minutes."]}}